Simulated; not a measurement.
{"formula": "BaSr3Bi2O", "space_group": "I4mm", "property": "Raman spectrum", "method": {"name": "harmonic modes at Γ, from force constants by displacements in r²SCAN+rVV10, and Born charges and Raman tensors by perturbation theory in r²SCAN, with Placzek's formula for a powder's areas at 532 nm and 300 K, off resonance", "program": "The DFT code, with our own scripts for the modes, their symmetries and their areas", "known_error": "In our tests on 40 insulators, half of 110 measured Raman lines were met within 1.4%, and nine in ten within 7%; the line of largest area was the one that is measured strongest in 8 of 10 crystals (whose spectra we took from memory), and no efficiency was set against a measured one."}, "notes": ["Strongest means of largest area. Widths aren't calculated, and a narrow line may stand taller.", "Only a few kinds of bond are examined in naming a mode's motion, so it may also stretch others.", "The vibrations are calculated without spin–orbit coupling, which can shift them with such heavy atoms.", "Stability away from Γ wasn't calculated.", "The remaining notes are on the crystal's structure and ground state.", "The ground state's two gaps alone don't show whether spin–orbit coupling has inverted the bands.", "Without spin–orbit coupling, the gap in r²SCAN+rVV10 of a compound of Pb, Bi or Po can be far wider than the real one, as it is in PbTe and Bi₂Te₃.", "With spin–orbit coupling a gap in r²SCAN+rVV10 is usually too narrow, unless the bands are inverted, so it needn't be nearer the real one than the gap without."], "caution": "Some of these results are doubtful; see the notes after them.", "structure": {"cell": {"a": 5.041, "c": 17.966}, "sites": [["Ba", "2a", 0, 0, 0], ["Sr", "2a", 0, 0, 0.3346], ["Sr", "4b", 0, 0.5, 0.1768], ["Bi", "2a", 0, 0, 0.5391], ["Bi", "2a", 0, 0, 0.8094], ["O", "2a", 0, 0, 0.1913]], "relaxed_in": "r²SCAN+rVV10", "starting_structure": "a calculated one, made by putting other elements into a structure from the Materials Project or the Crystallography Open Database and relaxing it with the learned potential PET-OMat"}, "values": {"lines_allowed_by_symmetry": 12, "strongest_line_cm-1": 75, "strongest_line_percent_of_area": 28, "strongest_line_efficiency_1e-9_per_cm_per_sr": 650, "total_efficiency_1e-9_per_cm_per_sr": 2300, "lines": [{"frequency_cm-1": 50, "symmetry": "E", "area_percent_of_strongest": 5, "kinetic_energy_and_motion": "Bi 68%, Ba 24%"}, {"frequency_cm-1": 75, "symmetry": "A1", "area_percent_of_strongest": 100, "kinetic_energy_and_motion": "Bi 66%, Ba 31%"}, {"frequency_cm-1": 82, "symmetry": "E", "area_percent_of_strongest": 97, "kinetic_energy_and_motion": "Ba 47%, Bi 32%, Sr 21%"}, {"frequency_cm-1": 87, "symmetry": "E", "area_percent_of_strongest": 12, "kinetic_energy_and_motion": "Sr 60%, Bi 37%"}, {"frequency_cm-1": 89, "symmetry": "A1", "area_percent_of_strongest": 33, "kinetic_energy_and_motion": "Sr 42%, Ba 33%, Bi 19%"}, {"frequency_cm-1": 95, "symmetry": "B1", "area_percent_of_strongest": 2, "kinetic_energy_and_motion": "Sr 100%"}, {"frequency_cm-1": 95, "symmetry": "E", "area_percent_of_strongest": 59, "kinetic_energy_and_motion": "Sr 77%"}, {"frequency_cm-1": 100, "symmetry": "A1", "area_percent_of_strongest": 9, "kinetic_energy_and_motion": "Bi 61%, Sr 22%, Ba 17%"}, {"frequency_cm-1": 134, "symmetry": "A1", "area_percent_of_strongest": 9, "kinetic_energy_and_motion": "Sr 89%"}, {"frequency_cm-1": 155, "symmetry": "E", "area_percent_of_strongest": 2, "kinetic_energy_and_motion": "Sr 99%"}, {"frequency_cm-1": 252, "symmetry": "A1", "area_percent_of_strongest": 25, "kinetic_energy_and_motion": "O 82%; stretches Sr–O"}, {"frequency_cm-1": 263, "symmetry": "E", "area_percent_of_strongest": 6, "kinetic_energy_and_motion": "O 96%; stretches Sr–O"}], "optical_modes_by_where_symmetry_allows_them": {"Raman": "B1", "Raman and infrared": "5A1 + 6E"}, "mean_electronic_permittivity": 8.24}, "ground_state": {"method": "r²SCAN+rVV10", "program": "dft", "energy_above_hull_meV_per_atom": 0, "magnetic_order": "none"}, "notes_on_the_results": {"notes": ["The line at 82 cm⁻¹ is 97% as strong as the strongest, so a small error could make them change places.", "In the vibration at 75 cm⁻¹, with the largest move of an atom taken as 0.1 Å, the first-order changes of length include −0.01 to +0.08 Å for Sr–O (2.53 to 2.57 Å long, and changing most at 2.57), −0.04 to +0.05 Å for Ba–Bi (3.42 to 3.63 Å long) and −0.11 to +0.06 Å for Sr–Bi (3.47 to 3.67 Å long, and changing most at 3.67).", "For the three strongest lines, the sites with at least 15% of the kinetic energy are: Bi1 (55%) and Ba (31%) in the A1 line at 75 cm⁻¹; Ba (47%) and Bi1 (32%) in the E line at 82 cm⁻¹; Sr1 (59%) and Sr2 (19%) in the E line at 95 cm⁻¹. An element's sites are numbered in the structure's order.", "With a least direct gap of only 1.04 eV in r²SCAN+rVV10, the Raman strengths are rough, and in our test a gap of 1.2 eV gave ZnO the wrong strongest line. They grow fast as a gap narrows, so any error in the gap shows in them, and a laser of 2.33 eV that is near the real gap, or above it, gives other strengths, by resonance.", "Polar modes are given at their transverse frequencies, with only the Raman area that is scattered within about 15 cm⁻¹ of those. Their longitudinal and oblique waves scatter at other frequencies, up to 301 cm⁻¹, and are left out of the lines, the total and the shares."]}, "run_times": {"this_property": ["r²SCAN+rVV10 finite-difference Γ-point phonons with their ground state (7 atoms, 100 k-points): 39 s on 16 vCPUs (Intel Xeon).", "r²SCAN DFPT permittivity and Born charges with their ground state (7 atoms, 100 k-points, 1,600-point k-mesh for the density and further k-points of its own for the field's response): 66 s on 16 vCPUs (Intel Xeon 6975P-C).", "r²SCAN DFPT Raman tensors and χ⁽²⁾ with their ground state (7 atoms, 5×5×5 k-mesh, 15×15×15 k-mesh for the density and further k-points of its own for the field's response): 7.9 min on 16 vCPUs (AMD EPYC).", "Together these used 2.6 vCPU-hours."]}}